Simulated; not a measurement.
{"formula": "Mg5ZrIr6", "space_group": "Cmmm", "property": "Mössbauer parameters", "of": {"nucleus": "193Ir"}, "method": {"name": "r²SCAN", "program": "dft", "known_error": "These runs use's own PAW data, which differ from the ground state's."}, "notes": ["Spin–orbit coupling is left out, which can move the gradients at and beside Ir. In our tests it moved some heavy elements' by next to nothing, and Bi's in Bi₂Se₃ by over half.", "Where the asymmetry is near 1, the signs and Vzz's axis say little."], "caution": "Some of these results are doubtful; see the notes after them.", "values": {"sites": {"Ir1": {"isomer_shift_mm_per_s": 0.24, "quadrupole_splitting_mm_per_s": -0.96, "Vzz_1e21_V_per_m2": -5.6, "asymmetry": 0.84, "Vzz_axis": "along b"}, "Ir2": {"isomer_shift_mm_per_s": -0.03, "quadrupole_splitting_mm_per_s": 0.97, "Vzz_1e21_V_per_m2": 6.25, "asymmetry": 0.22, "Vzz_axis": "along its bonds to Mg and Zr"}}, "mean_isomer_shift_mm_per_s": 0.06}, "structure": {"cell": {"a": 4.423, "b": 13.222, "c": 6.254}, "sites": [["Mg", "2a", 0, 0, 0], ["Mg", "4i", 0, 0.3339, 0], ["Mg", "4j", 0, 0.3309, 0.5], ["Zr", "2d", 0, 0, 0.5], ["Ir", "4l", 0, 0.5, 0.2459], ["Ir", "8n", 0, 0.1677, 0.2471]], "relaxed_in": "r²SCAN", "starting_structure": "a calculated one from the Alexandria database"}, "ground_state": {"method": "r²SCAN", "program": "dft", "energy_above_hull_meV_per_atom": 34, "magnetic_order": "none"}, "notes_on_the_results": {"notes": ["The parameters are for atoms at rest. Velocities are for the γ ray of 73 keV. The splitting has the sign of eQVzz, for the ground level's tabulated quadrupole moment Q of +751 mb (Stone, IAEA, INDC(NDS)-0833, 2021). A site's number counts its element's sites in the structure's order.", "At Ir1, a coarser mesh of k-points changes the quadrupole splitting by 0.12 mm/s.", "At Ir2, a coarser mesh of k-points changes the quadrupole splitting by 0.13 mm/s.", "By Löwdin's projections in the DFT code, Ir1's d orbitals hold 8.41 electrons, and dxy + dx²−y² − (dxz + dyz)/2 − dz² is −0.10, with z along the axis of Vzz; Ir2's d orbitals hold 8.48 electrons, and dxy + dx²−y² − (dxz + dyz)/2 − dz² is +0.09, with z along the axis of Vzz. These counts move charge from anions to cations, so they compare only between sites with like neighbours, and to about 0.03 electron. A positive imbalance makes Vzz more positive, but uneven p orbitals, which aren't counted, often outweigh it.", "The isomer shift is against Ir metal, from the density at the nucleus by a straight line that is fitted to the measured shifts of 7 sites. So few sites make the known error itself unsure, and five of them are complex ions, which we calculated in salts of our own choice."]}, "run_times": {"this_property": ["r²SCAN single point with electric field gradients (12 atoms, 1,050 k-points): 83 s on 4 vCPUs (Intel Xeon).", "r²SCAN single point with electric field gradients on a coarser k-mesh as a check (12 atoms, 480 k-points): 39 s on 4 vCPUs (Intel Xeon).", "r²SCAN single point (12 atoms, 480 k-points): 41 s on 4 vCPUs (AMD EPYC).", "Together these used 11 vCPU-minutes."]}}